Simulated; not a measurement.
{"formula": "Li8CoO5F", "space_group": "P1", "property": "relaxed structure and formation energy", "method": {"name": "r²SCAN+U (U = 2.3 eV on Co)", "program": "dft", "known_error": "On oxides and halides with a U in our tests, it missed measured formation enthalpies by 0.03 eV per atom and volumes by 1% on average. Its competing phases and elements may have used any of our builds. Put on one zero, their energies agreed within 0.13 meV per atom in nine of ten, but about one magnetic run in fifty ended in another state."}, "notes": ["The hull is built from a list of measured and predicted phases of these elements, in the same method. Most of those were relaxed by a learned potential and then loosely by DFT, which in a few left the potential's cell as it was.", "The energies of the metals with a U, and of O₂, F₂ and Cl₂, each have a shift that is fitted to measured formation enthalpies.", "In our tests on fluorides of Cr and Co, the method favoured the metal's higher valence by about 0.2 eV per metal atom, which bears on the energy above the hull.", "A label such as Li1 counts that element's sites, in the structure's order.", "The formation energy is relative to bcc Li, Co's fitted energy, O₂'s fitted energy and F₂'s fitted energy.", "In our tests on oxides, the gap in r²SCAN with a U missed measured ones by 0.5 eV on average, and was about as often too wide as too narrow.", "r²SCAN+U can choose the wrong magnetic order, or give one to a crystal that really has none."], "caution": "Some of these results are doubtful; see the notes after them.", "values": {"formation_energy_eV_per_atom": -2.043, "energy_above_hull_meV_per_atom": 53, "band_gap_eV": 2.03, "gap_is_direct": true, "least_direct_gap_eV": 2.03, "density_g_per_cm3": 2.52, "volume_Å3_per_atom": 9.38, "magnetic_order": "ferrimagnetic", "kind_of_order_is_decided_in_this_method": true, "net_moment_μB_per_formula_unit": 0.0, "dimensions_of_bonding": 3, "is_polar": true, "nearest_neighbours_Å": {"Co–O": 1.8, "Li–O": 1.85, "Li–F": 2.01}, "neighbours": {"Li1, Li7, Li8, Li9, Li10 and Li16": "3 O at 1.88 to 2.13 Å and 1 F at 2.01 to 2.05 Å [LiO₃F, with angles of 95 to 127°]", "Li2, Li3, Li4, Li13, Li14 and Li15": "3 O at 1.88 to 1.99 Å and 1 F at 2.10 to 2.15 Å [LiO₃F tetrahedron, uneven bonds, angles 101 to 126°]", "Li5 and Li11": "3 O at 1.85 to 1.87 Å and 1 F at 2.42 Å [LiO₃F, with angles of 95 to 122°]", "Li6 and Li12": "4 O (3 at 1.88 to 1.91 and 1 at 2.18 Å) [LiO₄ tetrahedron, uneven bonds, angles 100 to 119°]", "Co1 and Co2": "4 O at 1.80 to 2.00 Å [CoO₄ tetrahedron, uneven bonds, angles 103 to 118°]", "O1, O2, O5, O6, O7 and O10": "1 Co at 1.80 to 1.85 Å and 4 Li at 1.85 to 1.91 Å", "O3 and O4": "7 Li at 1.91 to 2.18 Å", "O8 and O9": "6 Li at 1.98 to 2.13 Å and 1 Co at 2.00 Å", "F1 and F2": "7 Li (6 at 2.01 to 2.15 and 1 at 2.42 Å)"}, "shortest_distances_of_other_pairs_Å": {"Li–Li": 2.35, "Li–Co": 2.49}, "lowest_mixture_of_other_formulas": [{"formula": "Li2O", "space_group": "Fm-3m", "share_of_atoms": 0.6, "formation_energy_eV_per_atom": -2.031, "structure_is_from": "the Materials Project"}, {"formula": "LiCoO2", "space_group": "R-3m", "share_of_atoms": 0.267, "formation_energy_eV_per_atom": -1.699, "structure_is_from": "the Materials Project"}, {"formula": "LiF", "space_group": "Fm-3m", "share_of_atoms": 0.133, "formation_energy_eV_per_atom": -3.182, "structure_is_from": "the Materials Project"}], "energy_above_that_mixture_meV_per_atom": 53}, "structure": {"cell": {"a": 5.482, "b": 5.512, "c": 10.735, "alpha": 89.65, "beta": 90.09, "gamma": 60.19}, "sites": [["Li", "1a", 0, 0, 0], ["Li", "1a", 0.004, 0.6732, 0.1513], ["Li", "1a", 0.27, 0.0643, 0.1529], ["Li", "1a", 0.3025, 0.3535, 0.6524], ["Li", "1a", 0.3181, 0.7073, 0.8108], ["Li", "1a", 0.3228, 0.707, 0.2946], ["Li", "1a", 0.3428, 0.3955, 0.0014], ["Li", "1a", 0.3633, 0.0185, 0.501], ["Li", "1a", 0.599, 0.7462, 0.0031], ["Li", "1a", 0.6251, 0.3608, 0.5003], ["Li", "1a", 0.647, 0.0444, 0.3107], ["Li", "1a", 0.6557, 0.0454, 0.7946], ["Li", "1a", 0.6682, 0.398, 0.1516], ["Li", "1a", 0.6904, 0.6953, 0.6511], ["Li", "1a", 0.9649, 0.0884, 0.6523], ["Li", "1a", 0.9706, 0.7618, 0.5032], ["Co", "1a", 0.9782, 0.3843, 0.8661], ["Co", "1a", 0.9855, 0.3839, 0.3661], ["O", "1a", 0.3047, 0.0509, 0.3276], ["O", "1a", 0.3135, 0.3725, 0.8275], ["O", "1a", 0.3147, 0.7121, 0.0913], ["O", "1a", 0.6536, 0.0453, 0.5913], ["O", "1a", 0.6601, 0.7036, 0.8286], ["O", "1a", 0.6644, 0.369, 0.3263], ["O", "1a", 0.983, 0.7039, 0.3286], ["O", "1a", 0.9799, 0.3813, 0.052], ["O", "1a", 0.9849, 0.3827, 0.552], ["O", "1a", 0.995, 0.0506, 0.8265], ["F", "1a", 0.321, 0.7127, 0.5857], ["F", "1a", 0.6496, 0.0436, 0.0857]], "relaxed_in": "r²SCAN+U (U = 2.3 eV on Co)", "before_relaxation": {"source": "a calculated one from the Materials Project", "space_group": "P1", "cell": {"a": 5.559, "b": 5.574, "c": 10.939, "alpha": 89.64, "beta": 89.83, "gamma": 60.45}, "sites": [["Li", "1a", 0, 0, 0], ["Li", "1a", 0.0002, 0.6713, 0.1525], ["Li", "1a", 0.266, 0.0689, 0.1531], ["Li", "1a", 0.2939, 0.3555, 0.6528], ["Li", "1a", 0.3102, 0.7122, 0.8043], ["Li", "1a", 0.3153, 0.7085, 0.2936], ["Li", "1a", 0.3419, 0.4011, 0.0016], ["Li", "1a", 0.3641, 0.0147, 0.5026], ["Li", "1a", 0.5938, 0.7466, 0.0029], ["Li", "1a", 0.6223, 0.358, 0.4997], ["Li", "1a", 0.643, 0.0497, 0.3044], ["Li", "1a", 0.6498, 0.0453, 0.7936], ["Li", "1a", 0.6682, 0.4025, 0.1538], ["Li", "1a", 0.6906, 0.6901, 0.653], ["Li", "1a", 0.9571, 0.0929, 0.6537], ["Li", "1a", 0.9601, 0.765, 0.5025], ["Co", "1a", 0.9775, 0.3866, 0.8683], ["Co", "1a", 0.9877, 0.3798, 0.3681], ["O", "1a", 0.2969, 0.0563, 0.3294], ["O", "1a", 0.305, 0.3735, 0.8286], ["O", "1a", 0.3113, 0.7146, 0.0939], ["O", "1a", 0.6475, 0.0454, 0.594], ["O", "1a", 0.6564, 0.6983, 0.8295], ["O", "1a", 0.6588, 0.3775, 0.3275], ["O", "1a", 0.9711, 0.7058, 0.3287], ["O", "1a", 0.9775, 0.3827, 0.0521], ["O", "1a", 0.9813, 0.3815, 0.552], ["O", "1a", 0.9861, 0.0557, 0.8274], ["F", "1a", 0.3145, 0.713, 0.5918], ["F", "1a", 0.644, 0.0462, 0.0917]]}}, "notes_on_the_results": {"notes": ["DFT reaches this structure both by itself and after a learned potential has taken the relaxation's first steps. No distortion of lower symmetry was looked for, except any that an order of spins or orbitals brings, so the crystal may be unstable against one.", "Through its 3 to 4 O and 0 to 1 F, each Li shares edges with 3 to 5 Li and 0 to 1 Co, and corners with 9 to 14 Li (Li–O/F–Li 88 to 177°) and 0 to 3 Co. Through its 4 O, each Co shares edges with 3 Li, and corners with 12 Li.", "Another structure of this formula, one from the Materials Project in space group P1 too but with its atoms arranged differently, lies 21 meV per atom above the crystal.", "Its opposed Co moments are equal, as in an antiferromagnet, and it counts as ferrimagnetic only because no symmetry relates their sites.", "Occupations of the d shells' natural orbitals, out of 1 for each spin, with U = 2.3 eV on Co: Co1, majority 1.00 × 2, 0.99 × 3 and minority 1.00, 0.32, 0.31, 0.20, 0.19; Co2, majority 1.00 × 2, 0.99 × 3 and minority 1.00, 0.32 × 2, 0.20, 0.19.", "The electrons with a U may settle in several states, and this is the lowest that a search found in this cell.", "The band gap is direct, at the zone-boundary point k = (0.5, 0.5, 0.5). Both edges of the gap belong to the spin of the negative moments. The conduction bands are as low at the zone-boundary point k = (0.5, 0, 0), to within 0.01 eV. Here k is in the reciprocal axes of the conventional cell."]}, "run_times": {"relaxation_and_ground_state": ["The learned potential PET-OMat, first guess at the structure, which DFT may not use (30 atoms): 10 s on 4 vCPUs (Intel Xeon).", "r²SCAN+U single point, 26 runs (spin-polarised): from 8 s (30 atoms, 32 k-points) to 67 s (60 atoms, 20 k-points, light settings) on 16 vCPUs, summing to 12 min.", "r²SCAN+U single point (30 atoms, 32 k-points, light settings): 43 s on 4 vCPUs (Intel Xeon).", "r²SCAN+U search for the lowest filling of the orbitals, 3 runs (30 atoms, 12 k-points, spin-polarised, light settings): 1.8 to 4.7 min each on 4 vCPUs (Intel Xeon), summing to 11 min.", "r²SCAN+U relaxation, 6 runs (spin-polarised): from 42 s (30 atoms, 32 k-points, 16 steps) to 3.9 min (60 atoms, 84 k-points, 6 steps) on 16 vCPUs, summing to 11 min.", "r²SCAN+U single point with band energies, 2 runs (30 atoms, 168 k-points, spin-polarised): 31 s (bands at 49 k-points) and 43 s (bands at 142 k-points) on 16 vCPUs (AMD EPYC).", "Together these used 7.1 vCPU-hours."]}}